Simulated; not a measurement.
{"formula": "Ba2MgSi2O7", "space_group": "P-42_1m", "property": "Raman spectrum", "method": {"name": "harmonic modes at Γ, from force constants, Born charges and Raman tensors by perturbation theory in r²SCAN, with Placzek's formula for a powder's areas at 532 nm and 300 K, off resonance", "program": "The DFT code, with our own scripts for the modes, their symmetries and their areas", "known_error": "In our tests on 40 insulators, half of 110 measured Raman lines were met within 1.4%, and nine in ten within 7%; the line of largest area was the one that is measured strongest in 8 of 10 crystals (whose spectra we took from memory), and no efficiency was set against a measured one."}, "notes": ["Strongest means of largest area. Widths aren't calculated, and a narrow line may stand taller.", "Only a few kinds of bond are examined in naming a mode's motion, so it may also stretch others.", "The remaining notes are on the crystal's structure and ground state.", "The gap in r²SCAN is typically 20 to 30% too narrow, by our tests."], "caution": "Some of these results are doubtful; see the notes after them.", "values": {"lines_allowed_by_symmetry": 45, "strongest_line_cm-1": 888, "strongest_line_percent_of_area": 25, "strongest_line_efficiency_1e-9_per_cm_per_sr": 21, "total_efficiency_1e-9_per_cm_per_sr": 81, "lines": [{"frequency_cm-1": 64, "symmetry": "B1", "area_percent_of_strongest": 15, "kinetic_energy_and_motion": "Ba 96%"}, {"frequency_cm-1": 82, "symmetry": "E", "area_percent_of_strongest": "<1", "kinetic_energy_and_motion": "Ba 80%"}, {"frequency_cm-1": 93, "symmetry": "A1", "area_percent_of_strongest": 3, "kinetic_energy_and_motion": "Ba 98%"}, {"frequency_cm-1": 108, "symmetry": "E", "area_percent_of_strongest": 1, "kinetic_energy_and_motion": "Ba 87%"}, {"frequency_cm-1": 116, "symmetry": "A1", "area_percent_of_strongest": 6, "kinetic_energy_and_motion": "Ba 91%"}, {"frequency_cm-1": 128, "symmetry": "E", "area_percent_of_strongest": 6, "kinetic_energy_and_motion": "O 47%, Ba 28%"}, {"frequency_cm-1": 146, "symmetry": "B1", "area_percent_of_strongest": 33, "kinetic_energy_and_motion": "O 81%"}, {"frequency_cm-1": 146, "symmetry": "B2", "area_percent_of_strongest": "<1", "kinetic_energy_and_motion": "Ba 84%"}, {"frequency_cm-1": 154, "symmetry": "E", "area_percent_of_strongest": "<1", "kinetic_energy_and_motion": "O 46%, Ba 30%"}, {"frequency_cm-1": 179, "symmetry": "B2", "area_percent_of_strongest": "<1", "kinetic_energy_and_motion": "Ba 52%, O 32%"}, {"frequency_cm-1": 190, "symmetry": "E", "area_percent_of_strongest": "<1", "kinetic_energy_and_motion": "O 82%; turns Si₂O₇ groups"}, {"frequency_cm-1": 194, "symmetry": "E", "area_percent_of_strongest": "<1", "kinetic_energy_and_motion": "O 62%, Si 29%; shifts Si₂O₇ groups"}, {"frequency_cm-1": 196, "symmetry": "A1", "area_percent_of_strongest": "<1", "kinetic_energy_and_motion": "O 65%, Si 33%; shifts Si₂O₇ groups"}, {"frequency_cm-1": 201, "symmetry": "B1", "area_percent_of_strongest": 6, "kinetic_energy_and_motion": "Mg 55%, O 38%"}, {"frequency_cm-1": 223, "symmetry": "E", "area_percent_of_strongest": 22, "kinetic_energy_and_motion": "O 76%"}, {"frequency_cm-1": 230, "symmetry": "A1", "area_percent_of_strongest": 8, "kinetic_energy_and_motion": "O 85%; bends Si₂O₇ groups"}, {"frequency_cm-1": 250, "symmetry": "B2", "area_percent_of_strongest": 5, "kinetic_energy_and_motion": "O 77%; bends Si₂O₇ groups"}, {"frequency_cm-1": 284, "symmetry": "B1", "area_percent_of_strongest": 2, "kinetic_energy_and_motion": "O 95%; bends Si₂O₇ groups"}, {"frequency_cm-1": 290, "symmetry": "B2", "area_percent_of_strongest": "<1", "kinetic_energy_and_motion": "Mg 50%, O 36%"}, {"frequency_cm-1": 298, "symmetry": "A1", "area_percent_of_strongest": "<1", "kinetic_energy_and_motion": "O 93%; bends Si₂O₇ groups"}, {"frequency_cm-1": 317, "symmetry": "E", "area_percent_of_strongest": 95, "kinetic_energy_and_motion": "O 90%; bends Si₂O₇ groups"}, {"frequency_cm-1": 342, "symmetry": "E", "area_percent_of_strongest": "<1", "kinetic_energy_and_motion": "O 50%, Mg 40%"}, {"frequency_cm-1": 359, "symmetry": "B2", "area_percent_of_strongest": "<1", "kinetic_energy_and_motion": "O 82%, Si 16%; bends Si₂O₇ groups"}, {"frequency_cm-1": 375, "symmetry": "E", "area_percent_of_strongest": "<1", "kinetic_energy_and_motion": "O 57%, Mg 41%"}, {"frequency_cm-1": 442, "symmetry": "B1", "area_percent_of_strongest": 5, "kinetic_energy_and_motion": "O 73%, Si 24%; bends Si₂O₇ groups"}, {"frequency_cm-1": 444, "symmetry": "E", "area_percent_of_strongest": "<1", "kinetic_energy_and_motion": "O 77%; bends Si₂O₇ groups"}, {"frequency_cm-1": 453, "symmetry": "B1", "area_percent_of_strongest": 4, "kinetic_energy_and_motion": "O 51%, Mg 37%; bends Si₂O₇ groups"}, {"frequency_cm-1": 455, "symmetry": "A1", "area_percent_of_strongest": 7, "kinetic_energy_and_motion": "O 99%; bends Si₂O₇ groups"}, {"frequency_cm-1": 466, "symmetry": "B2", "area_percent_of_strongest": "<1", "kinetic_energy_and_motion": "O 88%; bends Si₂O₇ groups"}, {"frequency_cm-1": 482, "symmetry": "E", "area_percent_of_strongest": "<1", "kinetic_energy_and_motion": "O 56%, Si 29%; bends Si₂O₇ groups"}, {"frequency_cm-1": 540, "symmetry": "E", "area_percent_of_strongest": 2, "kinetic_energy_and_motion": "O 64%, Si 18%, Mg 17%; bends Si₂O₇ groups"}, {"frequency_cm-1": 567, "symmetry": "A1", "area_percent_of_strongest": 5, "kinetic_energy_and_motion": "O 70%, Si 30%; bends Si₂O₇ groups"}, {"frequency_cm-1": 568, "symmetry": "E", "area_percent_of_strongest": "<1", "kinetic_energy_and_motion": "O 65%, Mg 20%, Si 15%; bends Si₂O₇ groups"}, {"frequency_cm-1": 577, "symmetry": "B2", "area_percent_of_strongest": 1, "kinetic_energy_and_motion": "O 76%, Si 16%; bends Si₂O₇ groups"}, {"frequency_cm-1": 630, "symmetry": "A1", "area_percent_of_strongest": 44, "kinetic_energy_and_motion": "Si 54%, O 46%; stretches Si–O symmetrically"}, {"frequency_cm-1": 648, "symmetry": "B2", "area_percent_of_strongest": "<1", "kinetic_energy_and_motion": "Si 54%, O 46%; stretches Si–O symmetrically"}, {"frequency_cm-1": 823, "symmetry": "E", "area_percent_of_strongest": "<1", "kinetic_energy_and_motion": "O 86%; stretches Si–O"}, {"frequency_cm-1": 888, "symmetry": "A1", "area_percent_of_strongest": 100, "kinetic_energy_and_motion": "O 79%, Si 21%; stretches Si–O symmetrically"}, {"frequency_cm-1": 889, "symmetry": "B2", "area_percent_of_strongest": "<1", "kinetic_energy_and_motion": "O 77%, Si 23%; stretches Si–O symmetrically"}, {"frequency_cm-1": 896, "symmetry": "B1", "area_percent_of_strongest": "<1", "kinetic_energy_and_motion": "O 58%, Si 42%; stretches Si–O antisymmetrically"}, {"frequency_cm-1": 903, "symmetry": "E", "area_percent_of_strongest": 3, "kinetic_energy_and_motion": "O 56%, Si 44%; stretches Si–O antisymmetrically"}, {"frequency_cm-1": 956, "symmetry": "E", "area_percent_of_strongest": 1, "kinetic_energy_and_motion": "O 60%, Si 40%; stretches Si–O antisymmetrically"}, {"frequency_cm-1": 969, "symmetry": "B2", "area_percent_of_strongest": "<1", "kinetic_energy_and_motion": "O 52%, Si 48%; stretches Si–O antisymmetrically"}, {"frequency_cm-1": 973, "symmetry": "A1", "area_percent_of_strongest": 14, "kinetic_energy_and_motion": "O 54%, Si 46%; stretches Si–O antisymmetrically"}, {"frequency_cm-1": 983, "symmetry": "E", "area_percent_of_strongest": "<1", "kinetic_energy_and_motion": "O 81%, Si 19%; stretches Si–O antisymmetrically"}], "optical_modes_by_where_symmetry_allows_them": {"Raman": "10A1 + 7B1", "Raman and infrared": "10B2 + 18E", "neither Raman nor infrared": "6A2"}, "mean_electronic_permittivity": 2.82}, "structure": {"cell": {"a": 8.214, "c": 5.424}, "sites": [["Ba", "4e", 0.1648, 0.6648, 0.4899], ["Mg", "2a", 0, 0, 0], ["Si", "4e", 0.3629, 0.8629, 0.0448], ["O", "2c", 0, 0.5, 0.8616], ["O", "4e", 0.3593, 0.8593, 0.7487], ["O", "8f", 0.0778, 0.1944, 0.8226]], "relaxed_in": "r²SCAN", "starting_structure": "a calculated one from the Materials Project"}, "ground_state": {"method": "r²SCAN", "program": "dft", "energy_above_hull_meV_per_atom": 0, "magnetic_order": "none"}, "notes_on_the_results": {"notes": ["The line at 317 cm⁻¹ is 95% as strong as the strongest, so a small error could make them change places.", "In the vibration at 888 cm⁻¹, with the largest move of an atom taken as 0.1 Å, the first-order changes of length include −0.06 to +0.12 Å for Si–O (1.61 to 1.67 Å long, and changing most at 1.63), −0.07 Å for Mg–O (1.97 Å long) and −0.05 to +0.01 Å for Ba–O (2.66 to 2.93 Å long, and changing most at 2.66).", "For the three strongest lines, the sites with at least 15% of the kinetic energy are: O3 (61%), Si (21%) and O2 (18%) in the A1 line at 888 cm⁻¹; O2 (52%) and O3 (31%) in the E line at 317 cm⁻¹; Si (54%), O1 (17%) and O3 (17%) in the A1 line at 630 cm⁻¹. An element's sites are numbered in the structure's order.", "Polar modes are given at their transverse frequencies, with only the Raman area that is scattered within about 15 cm⁻¹ of those. Their longitudinal and oblique waves scatter at other frequencies, up to 1054 cm⁻¹, and are left out of the lines, the total and the shares.", "A separate calculation of its harmonic spectrum, by frozen waves, found no imaginary mode at its own wavevectors."]}, "run_times": {"this_property": ["r²SCAN DFPT Γ-point phonons, permittivity and Born charges with their ground state (24 atoms, 24 k-points, further k-points of its own for the field's response): 50 s on 16 vCPUs (AMD EPYC).", "r²SCAN DFPT Raman tensors and χ⁽²⁾ with their ground state (24 atoms, 12 k-points, 36-point k-mesh for the density and further k-points of its own for the field's response): 64 s on 16 vCPUs (AMD EPYC).", "Together these used 30 vCPU-minutes."]}}